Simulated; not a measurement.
{"formula": "Na3La9O3(BO3)8", "space_group": "P-62m", "property": "lattice thermal conductivity", "of": {"temperature_K": 300}, "method": {"name": "the phonons' Boltzmann equation with three-phonon, four-phonon and isotope scattering, and wave-like tunnelling between branches, on forces from r²SCAN", "program": "The DFT code, phono3py 4.13 and FourPhonon 1.3, with our own scripts for the force constants", "known_error": "In our test of r²SCAN near 300 K on 44 crystals that are bonded in three dimensions, it lay typically 13% above single crystals' measured values and 50% above polycrystals', and one in ten was off by a factor of 2."}, "notes": ["The conductivity is a mean over directions, for the perfect lattice as it is at 0 K, whether or not that survives to this temperature.", "The force constants were fitted to the forces in 30 randomly displaced supercells, with Born charges found by perturbation theory with r²SCAN.", "The strongest bonds set the cubic forces' share, which says little of a loosely held atom.", "The carriers' medians are weighted by the heat that each mode carries, and that of the free path needn't be the product of the other two. These medians follow whichever modes still carry the heat, so more scattering can raise them.", "Branches are counted from the lowest at each wavevector.", "The phonons' mesh has 125 wavevectors, and a listed mode's share of the heat is that of all its equivalent wavevectors together. The modes nearest Γ also stand for the longer waves that the mesh misses, so their shares, and those of the lowest frequencies, depend on the mesh.", "Tunnelling between branches is in the conductivity, and is left out of the shares of the heat and of the medians.", "An element's sites are numbered in the order in which the structure lists them.", "Wavevectors q are in the reciprocal axes of the conventional cell.", "The remaining notes are on the crystal's structure and ground state.", "The gap in r²SCAN is typically 20 to 30% too narrow, by our tests."], "structure": {"cell": {"a": 8.901, "c": 8.697}, "sites": [["Na", "3f", 0.3342, 0, 0], ["La", "3g", 0.2832, 0, 0.5], ["La", "6i", 0.652, 0, 0.2331], ["B", "2c", "1/3", "2/3", 0], ["B", "2e", 0, 0, 0.2081], ["B", "4h", "1/3", "2/3", 0.3227], ["O", "3g", 0.7427, 0, 0.5], ["O", "6i", 0.1552, 0, 0.2106], ["O", "6j", 0.1833, 0.6781, 0], ["O", "12l", 0.1794, 0.5134, 0.3169]], "relaxed_in": "r²SCAN", "starting_structure": "a measured one from the Crystallography Open Database"}, "values": {"conductivity_W_per_m_K": 2.1, "conductivity_by_axis_W_per_m_K": {"a": 2.2, "b": 2.2, "c": 2.0}, "isotopically_pure_conductivity_W_per_m_K": 2.3, "conductivity_in_100_nm_grains_W_per_m_K": 1.7, "conductivity_by_axis_within_one_100_nm_grain_W_per_m_K": {"a": 1.8, "b": 1.8, "c": 1.6}, "frequency_below_which_heat_is_carried_in_100_nm_grains_cm-1": {"50%": 55, "90%": 212}, "percent_of_heat_by_the_lowest_three_branches_in_100_nm_grains": 72, "lattice_thermal_diffusivity_mm2_per_s": 0.93, "isochoric_heat_capacity_MJ_per_m3_K": 2.3, "heat_carriers": {"median_free_path_nm": 27, "median_speed_km_per_s": 2.8, "median_lifetime_ps": 6.4, "percent_of_heat_capacity_that_carries_half_the_heat": 0.43}, "frequency_below_which_heat_is_carried_cm-1": {"50%": 51, "90%": 152}, "percent_of_heat_by_frequency_cm-1": {"0 to 50": 49, "50 to 100": 36, "100 to 150": 5, "150 to 200": 2, "200 to 250": 2, "250 to 300": 1, "over 300": 5}, "percent_of_heat_by_branch": {"1": 28, "2": 29, "3": 22, "4": 1, "5": 1, "6": 0, "7 to 141": 19}, "modes_that_carry_the_most_heat": [{"branch": 3, "at": "q = (1/5, 0, 0)", "equivalent_wavevectors": 6, "frequency_cm-1": 55, "speed_km_per_s": 5.9, "lifetime_ps": 6.5, "percent_of_heat": 8.7}, {"branch": 1, "at": "q = (1/5, 0, 0)", "equivalent_wavevectors": 6, "frequency_cm-1": 25, "speed_km_per_s": 2.9, "lifetime_ps": 26, "percent_of_heat": 8.4}, {"branch": 2, "at": "q = (1/5, 0, 1/5)", "equivalent_wavevectors": 12, "frequency_cm-1": 38, "speed_km_per_s": 3.3, "lifetime_ps": 12, "percent_of_heat": 8.2}, {"branch": 3, "at": "q = (1/5, 0, 1/5)", "equivalent_wavevectors": 12, "frequency_cm-1": 65, "speed_km_per_s": 4.6, "lifetime_ps": 5.7, "percent_of_heat": 7.9}, {"branch": 2, "at": "q = (1/5, 0, 0)", "equivalent_wavevectors": 6, "frequency_cm-1": 32, "speed_km_per_s": 3.5, "lifetime_ps": 16, "percent_of_heat": 7.5}, {"branch": 1, "at": "q = (1/5, 0, 1/5)", "equivalent_wavevectors": 12, "frequency_cm-1": 36, "speed_km_per_s": 2.9, "lifetime_ps": 9.6, "percent_of_heat": 5.0}, {"branch": 3, "at": "q = (0, 0, 1/5)", "equivalent_wavevectors": 2, "frequency_cm-1": 41, "speed_km_per_s": 5.2, "lifetime_ps": 14, "percent_of_heat": 4.6}, {"branch": 2, "at": "q = (0, 0, 1/5)", "equivalent_wavevectors": 2, "frequency_cm-1": 21, "speed_km_per_s": 2.6, "lifetime_ps": 39, "percent_of_heat": 3.4}], "heat_capacity_weighted_anharmonic_linewidth_percent_of_frequency": 3.2, "cubic_forces_at_classical_thermal_displacements_percent_of_harmonic": 13, "four_phonon_percent_of_heat_carrying_phonons_scattering": 6, "tunnelling_percent_of_conductivity": 25}, "ground_state": {"method": "r²SCAN", "program": "dft", "energy_above_hull_meV_per_atom": 0, "magnetic_order": "none"}, "notes_on_the_results": {"notes": ["The conductivity would be 5% higher without four-phonon scattering, and unchanged in the relaxation-time approximation.", "Our own correction for the longest sound waves, which phono3py's mesh samples poorly, gives 17% of the conductivity.", "The grains' walls are taken to scatter every phonon. The conductivity in grains includes 0.54 W/(m K) of tunnelling, which was calculated again with the walls' scattering added to the modes' widths. The values by axis within one grain include tunnelling.", "Tunnelling isn't calculated again for the mean values without four-phonon scattering and with one isotope of each element, but is held at 0.54 W/(m K).", "By the fitted force constants, the lowest optical mode at Γ is 72 cm⁻¹, with 62% of its kinetic energy on La (42% on La2 and 19% on La1), 26% on Na and 12% on O (10% on O4); and the lowest mode of the waves that double the cell, at A, is 42 cm⁻¹, moving the atoms mostly perpendicular to c, with 75% of its kinetic energy on La (43% on La2 and 31% on La1) and 21% on O (13% on O4). A mode can be low because its atoms are heavy, so these shares needn't show which atom is held most loosely.", "A separate calculation of its harmonic spectrum, by frozen waves, found no imaginary mode at its own wavevectors."]}, "run_times": {"this_property": ["Drawing of randomly displaced supercells: 4 s on 4 vCPUs (AMD EPYC).", "r²SCAN single point, 34 runs: from 14 s (141 atoms, 2 k-points) to 87 s (235 atoms, 4 k-points) on 16 vCPUs, summing to 16 min.", "r²SCAN DFPT permittivity and Born charges with their ground state (47 atoms, 3×3×3 k-mesh, further k-points of its own for the field's response): 9.3 min on 4 vCPUs (AMD EPYC 7R43).", "phono3py and FourPhonon, phonon Boltzmann transport with three-phonon scattering and randomly sampled four-phonon processes, after a fit of force constants to given forces (47 atoms, 125 three-phonon q-points): 7.6 min on 16 vCPUs (AMD EPYC).", "Together these used 6.9 vCPU-hours."]}}